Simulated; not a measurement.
{"formula": "YAu3In", "space_group": "Pmmn", "property": "Bader charges", "method": {"name": "r²SCAN, with Bader's analysis of the density", "program": "our DFT code", "known_error": "In our tests on over 100 crystals, our DFT code's and VASP's mean charges of an element differed by 0.01 e in the median, and by about 0.3 e at most, in perchlorates, where our DFT code's match a calculation with all the electrons."}, "notes": ["Sites are numbered by element in the order of the structure's list, and are given only where an element's atoms differ by 0.05 e or more.", "A Bader charge is not an oxidation state: in a salt it's usually smaller, and in an alloy it also counts how the atoms share the space.", "Our own script averages the atoms' charges, and gives any maximum of the density on a bond between two like atoms of a non-metal or metalloid to those atoms.", "Electrons between the atoms, as in an electride, count as an atom's unless the density has a maximum there.", "The values leave out spin–orbit coupling."], "values": {"mean_charges_e": {"Y": 1.84, "Au": -0.79, "In": 0.52}, "charges_of_unlike_sites_e": {"Au1": -0.72, "Au2": -0.82}, "mean_basin_volumes_Å3": {"Y": 15.4, "Au": 23.4, "In": 19.8}}, "structure": {"origin_choice": 2, "cell": {"a": 4.776, "b": 6.461, "c": 6.826}, "sites": [["Y", "2a", 0.25, 0.25, 0.1928], ["Au", "2b", 0.25, 0.75, 0.0582], ["Au", "4e", 0.25, 0.0387, 0.746], ["In", "2b", 0.25, 0.75, 0.4492]], "relaxed_in": "r²SCAN", "starting_structure": "a calculated one from the Alexandria database"}, "ground_state": {"method": "r²SCAN", "program": "our DFT code", "energy_above_hull_meV_per_atom": 73, "magnetic_order": "none"}, "run_times": {"this_property": ["Our DFT code, r²SCAN single point with Bader charges (10 atoms, 432 k-points): 44 s on 4 vCPUs (Intel Xeon)."]}}